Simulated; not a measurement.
{"formula": "BaSrCu2", "space_group": "P-3m1", "property": "one free layer's structure and bands, and the energy to peel it off the crystal", "method": {"name": "r²SCAN+rVV10", "program": "dft", "known_error": "In our tests its exfoliation energies lay within the wide scatter of measurements for three crystals and 35% under the one measurement for a fourth, and of gapless layers only graphene has been compared, whose work function it put 0.3 eV too low."}, "notes": ["The layer is polar, so its work functions are for its lower face and then its upper one, by the heights in its structure.", "The layer's values leave out spin–orbit coupling.", "The layer was relaxed with about 14 Å of vacuum between its images, keeping its symmetry, and wasn't tested for distortions or unstable vibrations. Its cell is converged to about 0.3% by its stress, with any steps made between relaxations in fixed cells.", "The space group and the ground state are the bulk crystal's, as are the sizes of the errors in the later notes, though their warnings about the method hold for the layer too."], "caution": "Some of these results are doubtful; see the notes after them.", "values": {"exfoliation_energy_meV_per_Å2": 42.4, "exfoliation_energy_meV_per_atom": 173, "layer_band_gap_eV": 0.0, "layer_states_at_fermi_level_per_eV_per_atom": 0.71, "layer_work_function_eV": [2.86, 3.0], "layer_step_in_vacuum_level_eV": 0.14, "layer_magnetic_order": "none", "layer_thickness_between_outermost_nuclei_Å": 4.05, "layer_strain_when_freed_percent": -0.4, "layer_spacing_in_the_crystal_Å": 8.01, "shortest_contact_between_layers_Å": 4.48}, "structure": {"free_layer": {"layer_group_in_its_standard_setting": "p6mm", "cell": {"a": 4.322, "b": 4.322, "gamma": 120.0}, "columns": ["element", "x", "y", "height_Å"], "atoms": [["Ba", 0.0, 0.0, -2.026], ["Sr", 0.0, 0.0, 2.026], ["Cu", 0.3333, 0.6667, 0.102], ["Cu", 0.6667, 0.3333, 0.102]], "relaxed_in": "r²SCAN+rVV10"}, "bulk_crystal": {"cell": {"a": 4.338, "c": 16.021}, "sites": [["Ba", "2d", "1/3", "2/3", 0.13], ["Sr", "2d", "1/3", "2/3", 0.3842], ["Cu", "2c", 0, 0, 0.2628], ["Cu", "2d", "1/3", "2/3", 0.7369]], "relaxed_in": "r²SCAN+rVV10", "starting_structure": "a calculated one from the Open Quantum Materials Database"}}, "ground_state": {"method": "r²SCAN+rVV10", "program": "dft", "energy_above_hull_meV_per_atom": 8, "magnetic_order": "none"}, "notes_on_the_results": {"notes": ["Those differ slightly, which adds to the error of any difference between the runs, and can by itself fail a check.", "The shortest contact between the crystal's layers is Sr–Sr, which may be partly a chemical bond, unlike those in the van der Waals crystals of our tests."]}, "run_times": {"this_property": ["r²SCAN+rVV10 single point, 3 runs (8 atoms, 845 k-points): 7 to 60 s each on 16 vCPUs, summing to 1.7 min.", "r²SCAN+rVV10 single point, 4 runs (4 atoms, 169 k-points, cell with vacuum): from 21 s to 1.8 min (spin-polarised) on 4 vCPUs, summing to 4.2 min.", "r²SCAN+rVV10 relaxation in a fixed cell, 3 runs (4 atoms, 169 k-points, cell with vacuum): from 45 s (3 steps) to 76 s (4 steps) on 4 vCPUs, summing to 3.0 min.", "r²SCAN+rVV10 single point with band energies (4 atoms, 169 k-points, bands at 90 k-points, cell with vacuum): 43 s on 4 vCPUs (Intel Xeon).", "Together these used 59 vCPU-minutes."]}}